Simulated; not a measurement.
{"formula": "InCrF6", "space_group": "R-3", "property": "electronic permittivity and Born charges", "method": {"name": "HSE06 perturbation theory, with the ions held, on the structure from r²SCAN+U (U = 1 eV on Cr), in its magnetic order", "program": "dft", "known_error": "In our tests of HSE06 on 15 magnetic insulators, beside four in which it gave no value or didn't finish, the electronic permittivity was typically 6% from the measured one, and no crystal's mean error was much over 10%, except in two compounds of Eu, whose values were 20 and 51% too high."}, "notes": ["The indices and the reflectance, at normal incidence, hold well below the gap and above the vibrations, and the polarisability is by Clausius and Mossotti's relation. A single permittivity is a mean over directions, and the single index and the reflectance follow from the mean electronic permittivity. The principal indices are listed lowest first, and the birefringence is their spread.", "Tensors have x along a and y in the plane of a and b, and a Born tensor is that of the atom at its site's listed position, with a row for each direction of the field.", "The structure's stability wasn't tested in HSE06.", "The remaining notes are on the crystal's structure and ground state.", "In our tests on five chlorides and bromides, the gap in r²SCAN with a U was up to 1.5 eV too narrow. We have tested no fluoride, whose gap may be several eV too narrow.", "r²SCAN+U can choose the wrong magnetic order, or give one to a crystal that really has none."], "caution": "The crystal's structure or ground state is in some doubt; see the notes after the results.", "values": {"electronic_permittivity": 2.33, "refractive_index": 1.53, "principal_refractive_indices": [1.521, 1.521, 1.539], "birefringence": 0.019, "reflectance_below_the_gap": 0.043, "electronic_polarisability_Å3_per_formula_unit": 7.67, "electronic_permittivity_tensor": [[2.31, 0, 0], [0, 2.31, 0], [0, 0, 2.37]], "born_charges_e": [{"site": "In", "mean": 3.47, "tensor": [[3.4, -0.34, 0], [0.34, 3.4, 0], [0, 0, 3.6]]}, {"site": "Cr", "mean": 3.29, "tensor": [[3.23, 0.36, 0], [-0.36, 3.23, 0], [0, 0, 3.42]]}, {"site": "F", "mean": -1.13, "tensor": [[-1.22, -0.39, 0.56], [-0.39, -0.99, 0.41], [0.55, 0.42, -1.17]]}]}, "structure": {"cell": {"a": 5.101, "c": 13.919}, "sites": [["In", "3a", 0, 0, 0], ["Cr", "3b", 0, 0, 0.5], ["F", "18f", 0.0171, 0.3747, 0.2466]], "relaxed_in": "r²SCAN+U (U = 1 eV on Cr)", "starting_structure": "a calculated one, made by putting other elements into a structure from the Materials Project or the Crystallography Open Database and relaxing it with the learned potential PET-OMat"}, "ground_state": {"method": "r²SCAN+U", "program": "dft", "energy_above_hull_meV_per_atom": 0, "magnetic_order": "ferromagnetic", "kind_of_order_is_decided_in_this_method": false}, "notes_on_the_results": {"notes": ["The remaining notes are on the crystal's structure and ground state.", "The magnetic order is undecided, since the lowest states are too close to rank with confidence.", "The gap depends on the order: in r²SCAN+U and on the same k-points, another state, with opposed spins and no net moment, has a gap that is 0.21 eV wider."]}, "run_times": {"this_property": ["HSE06 single point (8 atoms, 3×3×3 k-mesh, spin-polarised): 8 s on 16 vCPUs (Intel Xeon).", "HSE06 DFPT permittivity and Born charges with their ground state (8 atoms, 3×3×3 k-mesh, further k-points of its own for the field's response, spin-polarised): 55 s on 16 vCPUs (Intel Xeon).", "Together these used 17 vCPU-minutes."]}}